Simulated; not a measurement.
{"formula": "Ni20Ga3B6", "space_group": "Fm-3m", "property": "thermal expansion", "method": {"name": "the quasi-harmonic approximation to first order (Grüneisen's relation), by finite displacements in r²SCAN", "program": "The DFT code for the forces and stresses, with our own scripts for the phonons and their sums", "known_error": "In our test of r²SCAN on 24 metals, mostly elements, the mean coefficient near 300 K was typically 10% from the measured one, and nine in ten were within 27%."}, "notes": ["The phonons are frozen waves at one special wavevector, in a supercell of 58 atoms, with the crystal pulled and pushed by up to 0.8%.", "The modes and the stiffness are kept as at 0 K, so above 300 K a real crystal's coefficient usually rises further than these do.", "The full quasi-harmonic approximation, which lets the crystal soften as it swells, is no surer than the first order. Here the full approximation takes each frequency as a straight line in the strain. In our test on seven cubic crystals, a fifth to a third of its rise over the first-order value came from that simplification.", "In our test, a finer set of wavevectors typically moved the Grüneisen parameter of a group of modes by under 0.1, but by up to 0.4, and its mean frequency by up to 6%.", "The listed modes are at the volume of 0 K, and their Grüneisen parameters are for pressure from all sides. A single mode's is less sure than a group's, above all at a low frequency.", "Left out are defects, melting and other changes of phase, and any anharmonicity beyond the modes' shift with strain.", "A mean coefficient is over the directions, and at one temperature unless a range is named. The bulk moduli are Reuss's bound. Those at 0 and 300 K are the static lattice's at those temperatures' volumes, so they have only the softening that comes from swelling. The modes are grouped by frequency, and their Grüneisen parameters are weighted by heat capacity. Those, the thermal pressures and any compliances are at the volume of 0 K with zero-point motion, and the mean coefficient is the thermal pressure over three times the modulus there."], "values": {"mean_linear_expansion_at_300_K_1e-6_per_K": 10.1, "mean_linear_expansion_by_temperature_1e-6_per_K": {"100 K": 5.0, "200 K": 8.6, "300 K": 10.1, "400 K": 10.8, "500 K": 11.2, "700 K": 11.6, "1000 K": 11.8, "1300 K": 12.0}, "mean_linear_expansion_from_300_to_1000_K_1e-6_per_K": 11.3, "fully_quasi_harmonic_expansion_at_300_K_1e-6_per_K": 10.6, "electrons_part_of_expansion_1e-6_per_K": 0.1, "mean_gruneisen_parameter_at_300_K": 1.89, "mean_frequency_by_third_of_the_modes_cm-1": {"lowest": 143, "middle": 230, "highest": 439}, "gruneisen_parameter_by_third_of_the_modes": {"lowest": 1.9, "middle": 1.9, "highest": 1.9}, "part_of_mean_expansion_by_third_of_the_modes_1e-6_per_K": {"lowest": 3.7, "middle": 3.5, "highest": 2.7}, "thermal_pressure_at_300_K_MPa_per_K": 7.0, "zero_point_swelling_percent_of_volume": 0.67, "volume_at_300_K_Å3_per_atom": 9.82, "density_at_300_K_g_per_cm3": 8.45, "static_bulk_modulus_GPa": 236, "bulk_modulus_at_0_K_GPa": 230, "bulk_modulus_at_300_K_GPa": 225, "heat_capacity_at_constant_pressure_at_300_K_J_per_K_mol_atoms": 22.0, "specific_heat_at_300_K_J_per_g_K": 0.44, "electrons_part_of_heat_capacity_J_per_K_mol_atoms": 0.3, "calculated_wavevectors": [{"at": "X", "modes_as_cm-1_and_gruneisen_parameter": [[80, 2.3], [80, 2.3], [86, 1.3], [87, 1.6], [87, 1.6], [100, 1.5], [118, 1.7], [118, 1.7], [121, 1.8], [121, 1.8], [129, 2.1], [135, 1.9], [135, 1.9], [142, 1.4], [148, 1.6], [151, 2.1], [153, 1.6], [156, 1.8], [156, 1.8], [169, 1.9], [175, 2.04], [182, 2.81], [183, 1.69], [184, 2.46], [186, 2.05], [186, 2.05], [189, 1.95], [191, 2.55], [192, 1.87], [197, 2.07], [197, 2.07], [199, 2.21], [199, 2.21], [201, 2.21], [209, 1.42], [210, 1.92], [210, 1.92], [210, 1.98], [216, 2.19], [218, 2.0], [218, 2.0], [224, 1.82], [224, 1.82], [229, 1.76], [230, 1.45], [236, 1.6], [236, 1.68], [244, 2.13], [244, 2.13], [247, 1.96], [247, 1.96], [250, 1.84], [251, 2.2], [261, 1.88], [262, 1.7], [262, 1.7], [271, 1.84], [271, 1.84], [279, 1.86], [279, 1.86], [279, 2.03], [279, 1.79], [287, 2.11], [290, 1.89], [293, 1.97], [297, 1.98], [297, 1.98], [301, 1.99], [314, 1.97], [478, 1.85], [490, 1.8], [490, 1.8], [495, 1.75], [498, 1.71], [518, 2.03], [520, 1.61], [539, 1.92], [539, 1.92], [539, 1.92], [546, 1.87], [546, 1.87], [554, 1.78], [554, 1.78], [555, 1.79], [556, 1.8], [556, 1.8], [570, 1.73]]}]}, "structure": {"cell": {"a": 10.4}, "sites": [["Ni", "32f", 0.3822, 0.3822, 0.3822], ["Ni", "48h", 0, 0.1688, 0.1688], ["Ga", "4a", 0, 0, 0], ["Ga", "8c", 0.25, 0.25, 0.25], ["B", "24e", 0.2761, 0, 0]], "relaxed_in": "r²SCAN", "starting_structure": "a calculated one from the Materials Project"}, "ground_state": {"method": "r²SCAN", "program": "dft", "energy_above_hull_meV_per_atom": 0, "magnetic_order": "none"}, "notes_on_the_results": {"notes": ["The wavevectors were chosen by the learned potentials PET-OMAD and PET-MAD, which give 10.7 and 11.1 × 10⁻⁶/K for the mean coefficient at 300 K, on structures that the potentials relaxed and DFT didn't. In our tests on smaller cells such a set typically missed a denser one's mean coefficient by 1%, and one time in ten by 4%.", "No mode at these wavevectors has a negative Grüneisen parameter.", "In DFT the crystal has no imaginary mode at the wavevectors that were calculated for these numbers, near the volume that zero-point motion gives it. The electrons are smeared by 0.25 eV, which can hide an instability that comes from states near the Fermi level. The crystal is stable throughout the zone in the learned potentials PET-OMAD, PET-MAD and PET-OMat, on structures that the potentials relaxed and DFT didn't.", "A separate calculation of its harmonic spectrum, by frozen waves, found no imaginary mode at its own wavevectors."]}, "run_times": {"this_property": ["The learned potential PET-OMAD, relaxation, and quasi-harmonic phonons in supercells (29-atom unit cell): 2.2 min on 4 vCPUs (AMD EPYC).", "The learned potential PET-MAD, relaxation, and quasi-harmonic phonons in supercells (29-atom unit cell): 4.3 min on 4 vCPUs (AMD EPYC).", "The learned potential PET-OMat, relaxation, and quasi-harmonic phonons in supercells (29-atom unit cell): 2.2 min on 4 vCPUs (AMD EPYC).", "r²SCAN single point, 12 runs (29 atoms, 5×5×5 k-mesh): 18 to 20 s each on 4 vCPUs (Intel Xeon), summing to 3.9 min.", "r²SCAN single point, 16 runs (58 atoms, 60 k-points): 2.4 to 6.5 min each on 16 vCPUs (Intel Xeon), summing to 67 min.", "Together these used 19 vCPU-hours."]}}